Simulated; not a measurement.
{"formula": "Pd7Pt", "space_group": "Fm-3m", "property": "orbital make-up of the electronic states", "method": {"name": "r²SCAN, with Löwdin's projections of the states", "program": "our DFT code", "known_error": "In our tests on 61 crystals, our DFT code and VASP agreed within 0.05 eV on a centre and 1 point on a share nine times in ten, but another choice of orbitals often changes a share by 10 to 60% of itself, and typically moves a centre by 0.1 eV, or by 0.3 for an early metal's d and 0.7 for a metal's p."}, "notes": ["Our DFT code projects the states on free atoms' orbitals, made orthogonal by Löwdin's method, and our own script averages over energy, so counts and shares are approximate.", "A shell's centre is the mean energy of the middle 80% of its filled states, over all its element's atoms, and its marks are the means around their 10% and 90% points. Its count includes its share of the bonds, so a formally empty shell has one too.", "Energies are from the Fermi level, and states are counted down to −12 eV. A shell may have gaps between its marks, so its centre is a mean and needn't be a level. Weight in a distant band can pull a mark far out, and the centre too.", "Densities of states are of both spins, and are converged to about 5%, except beside narrow peaks and in dips. Those at the Fermi level are averaged over about 0.1 eV, so beside a steep edge they take in its tail.", "The rest of the states lies in shells that aren't named, such as most elements' outer s, or in no orbital, as between the atoms. Most metals' empty p shells aren't projected on, so their neighbours' counts and shares take in part of that weight.", "These states are calculated without spin–orbit coupling, which would split Pt 5d.", "The remaining notes are on the crystal's structure and ground state.", "The magnetic orders were compared without spin–orbit coupling, which is strong on Pt, and can change which is lowest."], "caution": "The crystal's structure or ground state is in some doubt; see the notes after the results.", "values": {"filled_shells": {"Pd 4d": {"electrons_per_atom": 9.2, "centre_eV": -2.63, "lower_mark_eV": -4.8, "upper_mark_eV": -0.6}, "Pt 5d": {"electrons_per_atom": 8.9, "centre_eV": -3.0, "lower_mark_eV": -5.1, "upper_mark_eV": -0.5}}, "states_at_the_fermi_level_per_eV_per_atom": 1.51, "mean_states_per_eV_per_atom_in_ranges_from_the_fermi_level": {"−1.5 to 0 eV": 1.73, "−0.3 to 0 eV": 1.56, "0 to 0.3 eV": 1.15, "0 to 1.5 eV": 0.49}, "shares_at_the_fermi_level_percent": {"Pd 4d": 84, "Pt 5d": 11, "the rest": 5}, "states_at_the_fermi_level_per_eV_per_atom_of_its_element": {"Pd 4d": 1.44, "Pt 5d": 1.38}}, "structure": {"cell": {"a": 7.833}, "sites": [["Pd", "4a", 0, 0, 0], ["Pd", "24d", 0, 0.25, 0.25], ["Pt", "4b", 0.5, 0.5, 0.5]], "relaxed_in": "r²SCAN", "starting_structure": "a calculated one from the Alexandria database"}, "ground_state": {"method": "r²SCAN", "program": "our DFT code", "energy_above_hull_meV_per_atom": 0, "magnetic_order": "ferromagnetic"}, "notes_on_the_results": {"notes": ["Within 1.5 eV of the Fermi level the density of states, per eV and atom and averaged over about 0.1 eV, is highest (2.07) at −0.45 eV. Within 1.5 eV of the Fermi level it is lowest (0.21) at +1.00 eV.", "The remaining notes are on the crystal's structure and ground state.", "DFT often gives a metal weak moments that the real one lacks, so this one's may not be real."]}, "run_times": {"this_property": ["Our DFT code, r²SCAN single point with density of states, 2 runs (8 atoms, 15×15×15 k-mesh for the density of states, spin-polarised): 22 s (8×8×8 k-mesh) and 22 s (12×12×12 k-mesh) on 16 vCPUs (AMD EPYC)."]}}